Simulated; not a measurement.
{"material": "amorphous SiO₂/largely crystalline HfO₂ with an oxide layer of 75% Lu and 25% Rb", "family": "dipole layers between amorphous silica and largely crystalline hafnia", "design": {"dopant": "Rb", "codopant": "Lu", "share": 75}, "added_cations_1e14_per_cm2": {"Lu": 5.44, "Rb": 1.81}, "method": "Learned potentials made this structure. NEP89 quenched the two films, and PET-MAD relaxed them, and then, with every mass set to 25 u, melted the middle of the stack at 5000 K, held it at 3200 K for 4.5 ps, cooled it to 1400 K in 9 ps and then to 100 K, and relaxed it. r²SCAN at 500 eV (PAW, Γ point, dipole correction) then relaxed it for up to 12 steps, towards 0.12 eV/Å. Atoms tagged 0 stayed where the potentials put them, and those tagged 2 moved as one body. The undoped stacks' and crystalline oxides' values were calculated beforehand in the DFT code, with the same PAW files. A threshold shift is the vacuum step of a blank, which is the same stack with a layer of HfO₂, less this stack's.", "check_against_measurements": "This method missed its check: for six elements, differences between mean shifts were 0.32 V off, where 0.25 was allowed and predicting no change gives 0.44. That supports a large change's direction, and not its size. The other quantities are unchecked. No measured shift was compared for Lu. No measured shift was compared for Rb.", "limits": "There is no silicon channel, gate metal or fixed charge, and the layer was put at the interface by hand. The potentials have no explicit long-range electrostatics. PET-MAD's energies favour large dipoles more than r²SCAN's do, so it probably exaggerates differences between layers. The slab's free faces can set its gap. The melt's height is fixed by an assumed volume for each oxide, which the added thickness mostly repeats.", "note": "This is one small glass. Its step scatters from glass to glass by 0.6 to 1.2 V, depending on the layer, so only the mean of many is a prediction. A state's shares are as the DFT code divides it among the atoms, and another division would give other shares.", "zero_of_the_shifts": "The blank only adds HfO₂ to HfO₂, which should shift nothing, yet its vacuum step lies 0.26 ± 0.05 V from that of the stack with no layer, for an unknown cause. So the zero of these shifts is unsure by about that much, and those from the blank were mostly more negative than the measured ones.", "threshold_shift_of_all_cells_V": {"mean": -0.663, "standard_error": 0.092, "cells": 127, "mean_from_the_stack_with_no_layer": -0.401}, "r2SCAN": {"vacuum_step_hafnia_less_silica_eV": -1.647, "slab_gap_eV": 4.389, "highest_filled_state_shares": {"O": 0.92, "Si": 0.03, "Hf": 0.0, "Lu": 0.05, "Rb": 0.0}, "lowest_empty_state_shares": {"O": 0.39, "Si": 0.0, "Hf": 0.61, "Lu": 0.0, "Rb": 0.0}, "threshold_shift_V": 0.309, "largest_force_left_eV_per_angstrom": 0.102, "dopants": {"Lu": {"effective_coordination_number": 5.27, "oxygen_bond_angstrom": 2.211, "share_of_its_oxygens_on_Si": 0.62, "share_of_its_oxygens_on_Hf": 0.38}, "Rb": {"effective_coordination_number": 7.36, "oxygen_bond_angstrom": 2.966, "share_of_its_oxygens_on_Si": 0.27, "share_of_its_oxygens_on_Hf": 0.8}}, "Si_O_Si_bridges": 41, "oxygens_on_one_Si": 14, "O_O_bonds": 0}, "structure_from_the_learned_potentials": {"cell_angstrom": [10.5, 10.5, 30.0], "elements": "O Si O O O O Si O O O Si O O O Si O O Si O Si O Si O O O Si O Si Si O Si Si O O O O Si O O O O O Si O O O O O Si Si Si Si O O O O O O O O Si O O Si Si Si O O Si O Si O Hf O O O Hf Hf Hf O O O Hf Hf O O O Hf Hf O O Hf O O O O Hf O O Hf Hf Hf O O O O O O Hf O Hf O O O O O Hf O Hf Hf O Hf O Hf O O O O O O Hf O Hf O O O O O Hf Hf O O O O O O O O Lu Lu O O Lu O Lu O O O Lu Rb Lu Rb", "tags": "101011110110010110111010100010111101110000100001001010100100000101101100222222211122122112121111122112221122211121212121212121212211221212111211111111111111111111", "positions_angstrom": [[5.282, 0.502, 13.331], [9.276, 6.598, 9.198], [2.701, 8.216, 11.215], [2.996, 5.014, 5.48], [7.518, 2.299, 11.526], [9.496, 8.817, 14.706], [3.943, 4.794, 11.289], [2.246, 2.134, 17.33], [1.563, 6.036, 7.212], [8.178, 7.41, 12.731], [1.326, 2.312, 16.055], [9.256, 2.443, 7.765], [2.486, 1.594, 9.205], [9.21, 0.495, 10.728], [8.118, 1.306, 7.654], [1.066, 10.059, 10.355], [1.468, 0.85, 15.262], [5.619, 5.34, 8.752], [4.959, 8.435, 12.572], [2.647, 9.746, 10.644], [0.254, 0.186, 12.873], [3.418, 9.474, 7.735], [10.186, 2.353, 16.289], [8.483, 7.932, 8.679], [3.122, 0.234, 11.806], [4.455, 5.193, 6.183], [5.246, 6.572, 5.821], [1.819, 4.564, 6.548], [5.96, 9.736, 12.633], [4.248, 5.209, 7.841], [4.999, 3.542, 13.8], [1.703, 2.819, 10.018], [3.579, 6.064, 12.232], [9.028, 6.124, 10.731], [0.328, 7.123, 9.144], [8.032, 4.715, 12.713], [0.229, 0.564, 11.319], [2.715, 4.0, 10.567], [0.644, 3.569, 9.052], [4.739, 2.2, 7.898], [10.146, 8.079, 6.77], [4.772, 8.794, 7.159], [8.097, 8.197, 14.138], [6.522, 4.073, 8.232], [7.016, 1.912, 6.62], [3.622, 9.763, 9.337], [6.17, 6.789, 8.279], [6.707, 10.239, 11.259], [5.922, 2.996, 7.141], [5.887, 7.631, 6.906], [7.663, 0.926, 10.631], [8.675, 8.676, 7.254], [5.142, 4.943, 14.591], [8.685, 10.321, 7.302], [0.85, 2.098, 11.189], [0.257, 4.085, 6.445], [2.465, 3.141, 7.069], [7.466, 7.169, 15.225], [2.119, 8.528, 7.588], [7.323, 1.287, 9.069], [10.026, 3.853, 7.898], [3.101, 0.407, 7.002], [5.366, 3.873, 5.881], [8.953, 6.045, 12.344], [0.922, 7.451, 7.65], [7.878, 3.091, 12.88], [9.179, 2.583, 13.683], [9.201, 5.213, 8.299], [3.45, 7.678, 12.535], [5.143, 5.254, 10.282], [3.167, 1.871, 7.75], [7.318, 8.254, 6.416], [9.737, 2.408, 22.99], [8.382, 9.412, 24.45], [3.132, 5.907, 24.46], [8.382, 5.907, 24.452], [9.75, 5.906, 22.983], [7.081, 4.155, 24.089], [9.75, 9.409, 22.981], [9.372, 5.859, 20.674], [8.228, 4.159, 15.965], [9.259, 7.703, 18.593], [1.835, 7.657, 24.09], [7.087, 7.658, 24.081], [3.888, 5.908, 20.83], [8.324, 0.672, 22.5], [5.932, 2.41, 24.518], [0.254, 9.172, 18.697], [8.258, 7.865, 20.393], [3.074, 4.15, 22.509], [6.68, 6.847, 20.032], [1.828, 0.66, 24.097], [1.433, 4.825, 19.262], [5.89, 5.871, 17.317], [0.293, 6.04, 16.49], [4.127, 2.45, 14.582], [5.258, 5.823, 19.223], [0.68, 2.408, 24.52], [5.603, 4.155, 22.705], [5.479, 2.537, 18.921], [2.748, 3.903, 20.368], [4.498, 5.908, 22.988], [0.354, 4.155, 22.707], [5.942, 5.913, 24.51], [7.319, 9.604, 20.086], [9.39, 2.428, 20.906], [3.086, 7.66, 22.506], [5.602, 0.662, 22.705], [4.486, 2.409, 22.997], [4.36, 0.854, 18.681], [3.209, 0.708, 20.398], [6.193, 2.693, 17.001], [5.943, 9.406, 24.511], [7.506, 1.944, 19.109], [5.613, 7.659, 22.694], [1.868, 2.169, 20.407], [7.081, 0.66, 24.089], [4.457, 2.375, 20.844], [4.497, 9.409, 22.989], [10.456, 5.888, 18.568], [3.124, 2.411, 24.478], [2.994, 7.801, 20.273], [8.325, 4.149, 22.501], [8.389, 4.065, 20.336], [0.691, 5.911, 24.514], [1.158, 7.427, 19.496], [3.131, 9.411, 24.462], [2.098, 9.863, 19.294], [0.354, 0.662, 22.706], [3.073, 0.671, 22.511], [6.722, 5.404, 15.696], [10.208, 5.95, 13.395], [1.829, 4.155, 24.096], [8.374, 2.41, 24.469], [4.064, 7.413, 18.704], [0.364, 7.658, 22.697], [6.467, 4.175, 19.859], [8.337, 7.66, 22.496], [8.637, 0.58, 20.248], [8.311, 2.462, 17.223], [9.661, 0.368, 18.538], [0.69, 9.405, 24.513], [4.105, 4.048, 18.826], [9.819, 9.398, 20.799], [2.588, 7.97, 13.901], [1.519, 3.57, 15.076], [6.56, 2.925, 13.88], [7.127, 9.457, 13.805], [10.111, 4.387, 14.903], [3.164, 0.584, 13.818], [9.172, 4.224, 18.486], [4.597, 3.683, 12.267], [9.778, 0.642, 14.665], [4.094, 9.391, 20.924], [5.878, 1.171, 15.319], [7.95, 0.932, 15.964], [1.111, 9.022, 16.857], [4.241, 10.4, 15.755], [2.786, 0.094, 17.209], [6.285, 8.881, 17.578], [0.801, 7.733, 15.156], [3.108, 5.178, 16.537]]}, "structure_after_r2SCAN": {"cell_angstrom": [10.5, 10.5, 30.0], "elements": "O Si O O O O Si O O O Si O O O Si O O Si O Si O Si O O O Si O Si Si O Si Si O O O O Si O O O O O Si O O O O O Si Si Si Si O O O O O O O O Si O O Si Si Si O O Si O Si O Hf O O O Hf Hf Hf O O O Hf Hf O O O Hf Hf O O Hf O O O O Hf O O Hf Hf Hf O O O O O O Hf O Hf O O O O O Hf O Hf Hf O Hf O Hf O O O O O O Hf O Hf O O O O O Hf Hf O O O O O O O O Lu Lu O O Lu O Lu O O O Lu Rb Lu Rb", "tags": "101011110110010110111010100010111101110000100001001010100100000101101100222222211122122112121111122112221122211121212121212121212211221212111211111111111111111111", "positions_angstrom": [[5.287, 0.499, 13.175], [9.276, 6.598, 9.198], [2.67, 8.144, 11.142], [2.996, 5.014, 5.48], [7.527, 2.262, 11.492], [9.463, 8.777, 14.62], [3.947, 4.747, 11.264], [2.302, 2.019, 17.239], [1.563, 6.036, 7.212], [8.119, 7.367, 12.692], [1.385, 2.239, 15.972], [9.256, 2.443, 7.765], [2.486, 1.594, 9.205], [9.212, 0.46, 10.66], [8.118, 1.306, 7.654], [1.044, 10.007, 10.26], [1.505, 0.774, 15.178], [5.619, 5.34, 8.752], [4.932, 8.402, 12.486], [2.608, 9.681, 10.599], [0.236, 0.071, 12.784], [3.418, 9.474, 7.735], [10.245, 2.296, 16.196], [8.483, 7.932, 8.679], [3.053, 0.168, 11.759], [4.455, 5.193, 6.183], [5.246, 6.572, 5.821], [1.819, 4.564, 6.548], [5.942, 9.693, 12.538], [4.248, 5.209, 7.841], [5.024, 3.476, 13.733], [1.694, 2.802, 10.01], [3.575, 6.01, 12.206], [9.038, 6.098, 10.721], [0.328, 7.123, 9.144], [8.081, 4.675, 12.719], [0.226, 0.506, 11.248], [2.699, 3.981, 10.557], [0.644, 3.569, 9.052], [4.739, 2.2, 7.898], [10.146, 8.079, 6.77], [4.772, 8.794, 7.159], [8.052, 8.173, 14.092], [6.522, 4.073, 8.232], [7.016, 1.912, 6.62], [3.622, 9.763, 9.337], [6.17, 6.789, 8.279], [6.741, 10.166, 11.19], [5.922, 2.996, 7.141], [5.887, 7.631, 6.906], [7.67, 0.89, 10.604], [8.675, 8.676, 7.254], [5.156, 4.903, 14.474], [8.685, 10.321, 7.302], [0.833, 2.046, 11.152], [0.257, 4.085, 6.445], [2.465, 3.141, 7.069], [7.442, 7.15, 15.186], [2.119, 8.528, 7.588], [7.323, 1.287, 9.069], [10.026, 3.853, 7.898], [3.101, 0.407, 7.002], [5.366, 3.873, 5.881], [8.952, 6.034, 12.324], [0.922, 7.451, 7.65], [7.916, 3.038, 12.841], [9.222, 2.499, 13.6], [9.201, 5.213, 8.299], [3.436, 7.624, 12.461], [5.147, 5.241, 10.276], [3.167, 1.871, 7.75], [7.318, 8.254, 6.416], [9.793, 2.206, 22.804], [8.438, 9.209, 24.265], [3.188, 5.705, 24.275], [8.438, 5.705, 24.266], [9.806, 5.704, 22.798], [7.136, 3.953, 23.904], [9.806, 9.206, 22.796], [9.447, 5.663, 20.506], [8.28, 4.093, 15.83], [9.316, 7.512, 18.418], [1.891, 7.455, 23.905], [7.143, 7.456, 23.896], [3.948, 5.713, 20.658], [8.38, 0.469, 22.314], [5.988, 2.207, 24.333], [0.314, 8.978, 18.512], [8.318, 7.682, 20.211], [3.13, 3.948, 22.324], [6.75, 6.64, 19.893], [1.883, 0.457, 23.912], [1.495, 4.647, 19.095], [5.98, 5.695, 17.184], [0.322, 5.89, 16.339], [4.18, 2.382, 14.535], [5.33, 5.624, 19.071], [0.736, 2.206, 24.334], [5.659, 3.953, 22.52], [5.534, 2.351, 18.75], [2.811, 3.705, 20.174], [4.554, 5.706, 22.802], [0.41, 3.953, 22.521], [5.998, 5.711, 24.324], [7.39, 9.416, 19.902], [9.453, 2.237, 20.725], [3.142, 7.458, 22.32], [5.658, 0.46, 22.52], [4.541, 2.207, 22.811], [4.427, 0.659, 18.493], [3.286, 0.506, 20.215], [6.239, 2.571, 16.848], [5.999, 9.204, 24.326], [7.565, 1.771, 18.939], [5.668, 7.457, 22.508], [1.952, 1.971, 20.239], [7.136, 0.458, 23.903], [4.533, 2.168, 20.665], [4.553, 9.207, 22.804], [10.506, 5.705, 18.412], [3.179, 2.208, 24.293], [3.055, 7.604, 20.088], [8.38, 3.946, 22.316], [8.442, 3.876, 20.175], [0.746, 5.709, 24.328], [1.224, 7.24, 19.301], [3.187, 9.208, 24.276], [2.156, 9.674, 19.117], [0.41, 0.46, 22.521], [3.128, 0.469, 22.325], [6.774, 5.326, 15.533], [10.218, 5.986, 13.365], [1.885, 3.953, 23.911], [8.43, 2.207, 24.284], [4.119, 7.207, 18.529], [0.42, 7.456, 22.511], [6.522, 3.98, 19.702], [8.393, 7.458, 22.311], [8.711, 0.394, 20.052], [8.344, 2.392, 17.074], [9.745, 0.174, 18.368], [0.746, 9.203, 24.327], [4.168, 3.863, 18.643], [9.884, 9.204, 20.624], [2.579, 7.905, 13.822], [1.588, 3.486, 14.978], [6.596, 2.882, 13.834], [7.059, 9.422, 13.767], [10.175, 4.302, 14.798], [3.198, 0.537, 13.747], [9.22, 4.057, 18.33], [4.612, 3.607, 12.201], [9.833, 0.557, 14.597], [4.16, 9.189, 20.74], [5.948, 1.045, 15.189], [8.013, 0.846, 15.833], [1.146, 8.886, 16.672], [4.289, 10.279, 15.609], [2.815, -0.044, 17.045], [6.255, 8.742, 17.447], [0.757, 7.604, 14.973], [3.164, 5.161, 16.409]]}, "run_times": ["melt and quench of 2 cells with the learned potential PET-MAD, 64 runs (162 atoms): 2,003 to 5,338 s each on 4 vCPUs (AMD EPYC, Intel Xeon).", "r²SCAN relaxation, 128 runs (162 atoms): 145 to 901 s each on 16 vCPUs (AMD EPYC, Intel Xeon).", "HSE06 single point, 4 runs (162 atoms): 586 to 920 s each on 16 vCPUs (AMD EPYC, Intel Xeon)."]}